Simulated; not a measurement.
{"formula": "AgMgBr3", "space_group": "P-31m", "property": "relaxed structure and formation energy", "method": {"name": "r²SCAN+rVV10", "program": "dft"}, "notes": ["A learned potential took the relaxation's first steps, and DFT finished it. No distortion of lower symmetry was looked for, except any that an order of spins or orbitals brings, so the crystal may be unstable against one.", "The hull is built from a list of measured and predicted phases of these elements, in the same method. Most of those were relaxed by a learned potential and then loosely by DFT, which in a few left the potential's cell as it was.", "In our tests the cohesive energies of 22 transition metals missed by 0.4 eV per atom on average, and a compound carries its elements' errors in proportion.", "The formation energy is relative to fcc Ag, hcp Mg and solid Br₂.", "Our list of phases has no other structure of this formula, so none was compared.", "r²SCAN+rVV10 puts Cu's and Ag's filled d levels too high, so such a compound's gap is typically 1 to 2 eV too narrow, and can close."], "values": {"formation_energy_eV_per_atom": -1.159, "energy_above_hull_meV_per_atom": 41, "cohesive_energy_eV_per_atom": 3.05, "band_gap_eV": 3.26, "gap_is_direct": false, "least_direct_gap_eV": 3.34, "density_g_per_cm3": 4.69, "volume_Å3_per_atom": 26.35, "magnetic_order": "none", "dimensions_of_bonding": 3, "is_polar": false, "nearest_neighbours_Å": {"Ag–Br": 2.59, "Mg–Br": 2.68}, "neighbours": {"Ag": "3 Br at 2.59 Å and 2 Ag at 3.01 and 3.27 Å [AgBr₃ trigonal plane]", "Mg": "6 Br at 2.68 Å [MgBr₆ octahedron, angles 83 to 97°]", "Br": "1 Ag at 2.59 Å and 2 Mg at 2.68 Å"}, "lowest_mixture_of_other_formulas": [{"formula": "MgBr2", "space_group": "P-3m1", "share_of_atoms": 0.6, "formation_energy_eV_per_atom": -1.71, "structure_is_from": "the Materials Project"}, {"formula": "AgBr", "space_group": "Fm-3m", "share_of_atoms": 0.4, "formation_energy_eV_per_atom": -0.436, "structure_is_from": "the Materials Project"}], "energy_above_that_mixture_meV_per_atom": 41}, "structure": {"cell": {"a": 6.96, "c": 6.282}, "sites": [["Ag", "2e", 0, 0, 0.2399], ["Mg", "2c", "1/3", "2/3", 0], ["Br", "6k", 0.3727, 0, 0.2449]], "relaxed_in": "r²SCAN+rVV10", "before_relaxation": {"source": "a calculated one from the Alexandria database", "space_group": "P-31m", "cell": {"a": 7.014, "c": 7.114}, "sites": [["Ag", "2e", 0, 0, 0.2089], ["Mg", "2c", "1/3", "2/3", 0], ["Br", "6k", 0.3751, 0, 0.2225]]}}, "notes_on_the_results": {"notes": ["Through its 3 Br, Ag shares corners with 6 Mg. Through its 6 Br, Mg shares edges with 3 Mg, and corners with 6 Ag.", "The crystal's strongest bonds, judged by their lengths, formed layers before its relaxation, and now form a three-dimensional network. A bond that joins them, Ag–Ag, has shortened from 4.14 to 3.27 Å.", "No moments survive from a start with parallel spins.", "The band gap is indirect, from A to Γ. The least direct gap lies at Γ."], "on_the_method": {"known_error": "On compounds with a large volume per atom in our tests, it missed measured formation enthalpies by 0.06 eV per atom and volumes by 1.7% on average. Its competing phases and elements may have used any of our builds. Put on one zero, their energies agreed within 0.13 meV per atom in nine of ten, but about one magnetic run in fifty ended in another state."}}, "run_times": {"relaxation_and_ground_state": ["The learned potential PET-MAD, first guess at the structure, which DFT may not use (10 atoms): 17 s on 4 vCPUs (Intel Xeon).", "r²SCAN+rVV10 single point, 2 runs (10 atoms): 16 s (4×4×4 k-mesh, spin-polarised) and 16 s (150 k-points) on 4 vCPUs (Intel Xeon).", "r²SCAN+rVV10 relaxation, 2 runs (10 atoms, 4×4×4 k-mesh): 16 s (2 steps) and 27 s (7 steps) on 4 vCPUs (Intel Xeon).", "r²SCAN+rVV10 single point with band energies, 2 runs (10 atoms, 4×4×4 k-mesh): 13 s (bands at 12 k-points) and 21 s (bands at 48 k-points) on 4 vCPUs (Intel Xeon).", "Together these used 8.4 vCPU-minutes."]}}